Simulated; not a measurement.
{"formula": "CeNiC2", "space_group": "Amm2", "property": "the elastic constants, and the bulk, shear and Young's moduli", "method": {"name": "small strains, starting from the crystal as relaxed in vdW-DF-cx", "program": "VASP 6.6.1", "run_in": "vdW-DF-cx", "as_run": ["VASP strained the relaxed crystal, in vdW-DF-cx."], "by_quantity": ["bulk modulus: vdW-DF-cx, Hill's mean"], "in_general": "The cell is strained slightly along each independent direction, its atoms are relaxed, and the elastic constants are read from the stresses, in the ground state's own method and magnetic order. The moduli are Hill's means for a dense polycrystal at 0 K. They say how a perfect crystal gives at first, and nothing of when it yields or breaks. Our DFT code, VASP or ABINIT gives the forces and stresses, and our own scripts fit the constants to them. Outside our DFT code they also relax the atoms, and they correct VASP's stress for its cutoff."}, "notes": ["VASP strained the relaxed crystal, in vdW-DF-cx."], "caution": "Some of these results are doubtful; see the notes after them.", "structure": {"cell": {"a": 3.773, "b": 4.51, "c": 5.956}, "sites": [["Ce", "2a", 0, 0, 0], ["Ni", "2b", 0.5, 0, 0.3971], ["C", "4e", 0.5, 0.1551, 0.7068]], "relaxed_in": "vdW-DF-cx", "starting_structure": "a calculated one from the Materials Project"}, "values": {"bulk_modulus_in_GPa": 167, "shear_modulus_in_GPa": 67, "Young's_modulus_in_GPa": 176}, "notes_on_the_results": {"notes": ["Elastic constants in GPa (atoms relaxed under strains of about 2%, x along a and y in the plane of a and b): C₁₁ = 201, C₁₂ = 86.2, C₁₃ = 123, C₂₂ = 338, C₂₃ = 174, C₃₃ = 254, C₄₄ = 112, C₅₅ = 43.4, C₆₆ = 66.3.", "A polycrystal, by Hill's mean: bulk modulus 167 GPa, shear modulus 66.6 GPa, Young's modulus 176 GPa, Poisson's ratio 0.32.", "The constants are rough, as the different strains' results disagree by up to 25 GPa.", "A strain moves atoms by up to 0.12 Å, so a constant may depend on the strain's size."], "on_the_method": {"caveats": ["The constants are rough, as the different strains' results disagree by up to 25 GPa."]}}, "run_times": {"this_calculation": ["The learned potential PET-OMat, finite-difference Hessian to precondition DFT's relaxation, 7 runs (4 atoms): 10 to 12 s each on 4 vCPUs (AMD EPYC), summing to 79 s.", "VASP, vdW-DF-cx relaxation in a fixed cell for the elastic constants, 7 runs (4 atoms, 20×20×20 k-mesh): from 41 min (2 steps) to 4.0 h (12 steps) on 16 vCPUs (AMD EPYC), summing to 15 h.", "VASP, vdW-DF-cx single point for the elastic constants (4 atoms, 20×20×20 k-mesh): 30 min on 16 vCPUs (Intel Xeon).", "Together these used 251 vCPU-hours."]}}